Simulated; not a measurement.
{"formula": "Zn3(TeO3)2Cl2", "space_group": "C2/m", "property": "one free layer's structure and bands, and the energy to peel it off the crystal", "method": {"name": "r²SCAN+rVV10, with HSE06 for the gap that is marked so", "program": "dft", "known_error": "In our tests its exfoliation energies lay within the wide scatter of measurements for three crystals and 35% under the one measurement for a fourth, the gaps of 11 monolayers were on average a fifth narrower than tunnelling spectra give on a substrate (which itself narrows them), and the ionisation energies of three dichalcogenides were within 0.15 eV of the usual values on a substrate, so that with the narrow gaps their affinities came out 0.4 to 0.6 eV too large, while wide-gap BN's ionisation energy was 1.5 eV too small. Those tests were all without HSE06."}, "notes": ["Here k is in the reciprocal vectors of the layer's cell.", "The layer's other figures leave out spin–orbit coupling.", "The shortest contact between the crystal's layers is Te–Cl.", "The layer was relaxed with about 14 Å of vacuum between its images, keeping its symmetry, and wasn't tested for distortions or unstable vibrations. Its cell is converged to about 0.3% by its stress, with any steps made between relaxations in fixed cells.", "The space group and the ground state are the bulk crystal's, as are the sizes of the errors in the later notes, though their warnings about the method hold for the layer too.", "The remaining notes are on the crystal's structure and ground state.", "The gap in r²SCAN+rVV10 is typically 20 to 30% too narrow, by our tests."], "caution": "Some of these results are doubtful; see the notes after them.", "structure": {"free_layer": {"layer_group_in_its_standard_setting": "c2/m11", "cell": {"a": 5.655, "b": 5.655, "gamma": 109.94}, "columns": ["element", "x", "y", "height_Å"], "atoms": [["Zn", 0.6232, 0.3768, -1.039], ["Zn", 0.0, 0.0, 0.0], ["Zn", 0.3768, 0.6232, 1.039], ["Te", 0.2346, 0.7654, -2.042], ["Te", 0.7654, 0.2346, 2.042], ["Cl", 0.8299, 0.1701, -2.428], ["Cl", 0.1701, 0.8299, 2.428], ["O", 0.3188, 0.0678, -1.065], ["O", 0.9322, 0.6812, -1.065], ["O", 0.4002, 0.5998, -0.996], ["O", 0.5998, 0.4002, 0.996], ["O", 0.0678, 0.3188, 1.065], ["O", 0.6812, 0.9322, 1.065]], "relaxed_in": "r²SCAN+rVV10"}, "bulk_crystal": {"cell": {"a": 9.338, "b": 6.47, "c": 7.762, "beta": 109.85}, "sites": [["Zn", "2a", 0, 0, 0], ["Zn", "4i", 0.4249, 0, 0.1499], ["Te", "4i", 0.1575, 0, 0.7232], ["Cl", "4i", 0.2764, 0, 0.3455], ["O", "4i", 0.3614, 0, 0.8679], ["O", "8j", 0.0835, 0.1933, 0.8552]], "relaxed_in": "r²SCAN+rVV10", "starting_structure": "a calculated one from the Open Quantum Materials Database"}}, "values": {"exfoliation_energy_meV_per_Å2": 15.9, "exfoliation_energy_meV_per_atom": 37, "layer_band_gap_eV": 3.45, "layer_gap_is_direct": null, "layer_least_direct_gap_eV": 3.47, "layer_least_direct_gap_at": "a point near k = (0.21, 0.21)", "layer_band_gap_hse06_eV": 4.57, "layer_band_gap_with_spin_orbit_eV": 3.42, "layer_ionisation_energy_eV": 6.05, "layer_electron_affinity_eV": 2.61, "layer_magnetic_order": "none", "layer_thickness_between_outermost_nuclei_Å": 4.86, "layer_strain_when_freed_percent": {"least": -0.8, "greatest": 0.3}, "layer_spacing_in_the_crystal_Å": 7.3, "shortest_contact_between_layers_Å": 3.47}, "ground_state": {"method": "r²SCAN+rVV10", "program": "dft", "energy_above_hull_meV_per_atom": 46, "magnetic_order": "none"}, "notes_on_the_results": {"notes": ["The layer's gap comes out indirect, with its valence top at k = (0.5, 0) and its conduction bottom at a point near k = (0.2, 0.2), but by under 0.1 eV, too little for the method to settle.", "In HSE06, by the DFT code, at the same positions and without spin–orbit coupling, the layer's gap is 4.57 eV, direct or nearly so. The crystal's gap in HSE06 is 4.08 eV.", "In the DFT code's r²SCAN+rVV10, the layer's gap is 3.42 eV with spin–orbit coupling and 3.45 eV without."]}, "run_times": {"this_property": ["r²SCAN+rVV10 single point, 34 runs (13 atoms): from 13 s to 23 s (both of those: 4×4×4 k-mesh) on 4 vCPUs (Intel Xeon), summing to 9.9 min.", "r²SCAN+rVV10 single point, 7 runs (13 atoms, 4×4×4 k-mesh): 7 to 10 s each on 16 vCPUs (Intel Xeon), summing to 54 s.", "r²SCAN+rVV10 relaxation in a fixed cell, 4 runs (13 atoms, 16 k-points, cell with vacuum): from 8 s to 12 s (both of those: 5 steps) on 16 vCPUs (Intel Xeon), summing to 38 s.", "r²SCAN+rVV10 single point with band energies, 4 runs (13 atoms, 16 k-points, cell with vacuum): from 11 s (bands at 41 k-points) to 22 s (bands at 49 k-points) on 16 vCPUs (Intel Xeon), summing to 67 s.", "HSE06 single point with band energies, 2 runs (13 atoms): 29 s (12 k-points, bands at 4 k-points, cell with vacuum) and 40 s (48 k-points, bands at 3 k-points) on 16 vCPUs (Intel Xeon).", "r²SCAN+rVV10+SOC single point with band energies (13 atoms, 15 k-points, bands at 14 k-points, cell with vacuum): 24 s on 16 vCPUs (Intel Xeon).", "Together these used 1.8 vCPU-hours."]}}